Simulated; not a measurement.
{"formula": "YPt6B2", "space_group": "P6/mmm", "property": "relaxed structure and formation energy", "method": {"name": "r²SCAN", "program": "our DFT code", "known_error": "On alloys and other crystals with few anions or none in our tests, it missed measured formation enthalpies by 0.05 eV per atom and volumes by 1.5% on average. Its competing phases and elements may have used one too. Put on one zero, their energies agreed within 0.13 meV per atom in nine of ten, but about one magnetic run in fifty ended in another state."}, "notes": ["A learned potential took the relaxation's first steps, and DFT finished it. No distortion of lower symmetry was looked for, except any that an order of spins or orbitals brings, so the crystal may be unstable against one.", "The values with spin–orbit coupling rest on a further run, with no atom moved. All the others leave it out. In our tests on six compounds, our DFT code and VASP differed by 0.01 eV per atom on average in the coupling's effect on the formation energy.", "The hull is built from a list of measured and predicted phases of these elements, in the same method. Most of those were relaxed by a learned potential and then loosely by DFT, which in a few left the potential's cell as it was.", "In our tests the cohesive energies of 22 transition metals missed by 0.4 eV per atom on average, and a compound carries its elements' errors in proportion.", "The states at the Fermi level are averaged over about 0.1 eV.", "The formation energy is relative to hcp Y (ferromagnetic in r²SCAN, unlike the real metal; the moments lower that metal by about 40 meV per Y atom), fcc Pt and α-rhombohedral B.", "Our list of phases has no other structure of this formula, so none was compared."], "structure": {"cell": {"a": 5.547, "c": 5.523}, "sites": [["Y", "1a", 0, 0, 0], ["Pt", "6i", 0.5, 0, 0.2454], ["B", "2d", "1/3", "2/3", 0.5]], "relaxed_in": "r²SCAN", "before_relaxation": {"source": "a guess, made by putting other elements into another crystal's structure, and relaxing or resizing it with learned potentials", "space_group": "P6/mmm", "cell": {"a": 5.554, "c": 5.507}, "sites": [["Y", "1a", 0, 0, 0], ["Pt", "6i", 0.5, 0, 0.2443], ["B", "2d", "1/3", "2/3", 0.5]]}}, "values": {"formation_energy_eV_per_atom": -0.752, "energy_above_hull_meV_per_atom": 0, "cohesive_energy_eV_per_atom": 6.37, "band_gap_eV": 0.0, "states_at_fermi_level_per_eV_per_atom": 0.31, "unenhanced_sommerfeld_coefficient_mJ_per_K2_per_mol_of_atoms": 0.74, "density_g_per_cm3": 14.45, "volume_Å3_per_atom": 16.35, "magnetic_order": "none", "formation_energy_with_spin_orbit_eV_per_atom": -0.718, "band_gap_with_spin_orbit_eV": 0.0, "states_at_fermi_level_with_spin_orbit_per_eV_per_atom": 0.32, "dimensions_of_bonding": 3, "is_polar": false, "nearest_neighbours_Å": {"Pt–B": 2.13, "Y–Pt": 3.09}, "neighbours": {"Y": "12 Pt at 3.09 Å", "Pt": "2 B at 2.13 Å (97° apart), 6 Pt (1 at 2.71, 4 at 2.77 and 1 at 2.81 Å) and 2 Y at 3.09 Å", "B": "6 Pt at 2.13 Å [BPt₆ trigonal prism]"}, "lowest_mixture_of_other_formulas": [{"formula": "Pt2B", "space_group": "Pnnm", "share_of_atoms": 0.5, "formation_energy_eV_per_atom": -0.285, "structure_is_by_analogy": true}, {"formula": "Y2Pt6B", "space_group": "R-3m", "share_of_atoms": 0.5, "formation_energy_eV_per_atom": -1.05, "structure_is_from": "Alexandria"}], "energy_above_that_mixture_meV_per_atom": -85}, "notes_on_the_results": {"notes": ["The relaxed crystal is itself among the listed phases, one built by analogy with a form of SmPt₆B₂.", "No lower state came from starting with parallel spins."]}, "run_times": {"relaxation_and_ground_state": ["The learned potential PET-MAD, first guess at the structure, which DFT may not use (9 atoms): 16 s on 4 vCPUs (AMD EPYC).", "Our DFT code, r²SCAN single point, 5 runs (9 atoms): from 9 s (4×4×4 k-mesh, spin-polarised) to 18 s (9×9×9 k-mesh) on 4 vCPUs (AMD EPYC), summing to 61 s.", "Our DFT code, r²SCAN relaxation (9 atoms, 7×7×7 k-mesh, 5 steps): 16 s on 4 vCPUs (AMD EPYC).", "Our DFT code, r²SCAN single point with band energies (9 atoms, 7×7×7 k-mesh, bands at 133 k-points): 22 s on 4 vCPUs (AMD EPYC).", "Our DFT code, r²SCAN single point with density of states (9 atoms, 162 k-points, 1,296-point k-mesh for the density of states): 16 s on 4 vCPUs (AMD EPYC).", "Our DFT code, r²SCAN+SOC single point with density of states (9 atoms, 162 k-points, 1,296-point k-mesh for the density of states): 15 s on 16 vCPUs (AMD EPYC).", "Together these used 13 vCPU-minutes."]}}